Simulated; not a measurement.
{"formula": "Rb2PbGeBr6", "space_group": "P2_1/c", "property": "relaxed structure and formation energy", "method": {"name": "r²SCAN+rVV10", "program": "dft"}, "notes": ["A learned potential took the relaxation's first steps, and DFT finished it. No distortion of lower symmetry was looked for, except any that an order of spins or orbitals brings, so the crystal may be unstable against one.", "The values with spin–orbit coupling rest on a further run, with no atom moved. All the others leave it out. In our tests on four compounds of Pb, formation energies lay 0.12 eV per atom below measured enthalpies on average without the coupling, and 0.03 below with it.", "The hull is built from a list of measured and predicted phases of these elements, in the same method. Most of those were relaxed by a learned potential and then loosely by DFT, which in a few left the potential's cell as it was.", "Without spin–orbit coupling, which lowers free atoms of Tl, Pb, Bi and Po, the cohesive energy is too high.", "A label such as Br1 counts that element's sites, in the structure's order.", "The formation energy is relative to bcc Rb, fcc Pb, diamond Ge and solid Br₂.", "Our list of phases has no other structure of this formula, so none was compared.", "Without spin–orbit coupling, the gap in r²SCAN+rVV10 of a compound of Pb, Bi or Po can be far wider than the real one, as it is in PbTe and Bi₂Te₃.", "With spin–orbit coupling a gap in r²SCAN+rVV10 is usually too narrow, so it needn't be nearer the real one than the gap without."], "values": {"formation_energy_eV_per_atom": -1.3, "energy_above_hull_meV_per_atom": 27, "cohesive_energy_eV_per_atom": 3.07, "band_gap_eV": 1.8, "gap_is_direct": true, "least_direct_gap_eV": 1.8, "density_g_per_cm3": 4.48, "volume_Å3_per_atom": 34.5, "magnetic_order": "none", "formation_energy_with_spin_orbit_eV_per_atom": -1.271, "band_gap_with_spin_orbit_eV": 1.2, "least_direct_gap_with_spin_orbit_eV": 1.2, "dimensions_of_bonding": 3, "is_polar": false, "nearest_neighbours_Å": {"Ge–Br": 2.78, "Pb–Br": 2.98, "Rb–Br": 3.42}, "neighbours": {"Rb": "8 Br at 3.42 to 3.83 Å [1 more Br at 4.34 Å]", "Pb": "6 Br (2 at 2.98 and 4 at 3.00 Å) [PbBr₆ octahedron]", "Ge": "6 Br (2 at 2.78, 2 at 2.79 and 2 at 2.80 Å) [GeBr₆ octahedron]", "Br1": "1 Ge at 2.78 Å, 1 Pb at 2.98 Å (Ge–Br–Pb 152°) and 2 Rb at 3.42 Å", "Br2": "1 Ge at 2.79 Å, 1 Pb at 3.00 Å (Ge–Br–Pb 148°) and 3 Rb (1 at 3.42, 1 at 3.63 and 1 at 3.83 Å)", "Br3": "1 Ge at 2.80 Å, 1 Pb at 3.00 Å (Ge–Br–Pb 147°) and 3 Rb (1 at 3.45, 1 at 3.64 and 1 at 3.77 Å)"}, "lowest_mixture_of_other_formulas": [{"formula": "Rb3Ge2Br7", "space_group": "P2_1/c", "share_of_atoms": 0.6, "formation_energy_eV_per_atom": -1.329, "structure_is_from": "the Materials Project"}, {"formula": "RbPb2Br5", "space_group": "I4/mcm", "share_of_atoms": 0.4, "formation_energy_eV_per_atom": -1.324, "structure_is_from": "the Materials Project"}], "energy_above_that_mixture_meV_per_atom": 27}, "structure": {"cell": {"a": 7.606, "b": 8.12, "c": 13.493, "beta": 124.11}, "sites": [["Rb", "4e", 0.2814, 0.0803, 0.7516], ["Pb", "2a", 0, 0, 0], ["Ge", "2d", 0.5, 0, 0.5], ["Br", "4e", 0.1686, 0.0138, 0.2597], ["Br", "4e", 0.2411, 0.6858, 0.0435], ["Br", "4e", 0.3652, 0.2053, 0.0445]], "relaxed_in": "r²SCAN+rVV10", "before_relaxation": {"source": "a calculated one from the Alexandria database", "space_group": "P2_1/c", "cell": {"a": 7.907, "b": 8.196, "c": 13.816, "beta": 124.61}, "sites": [["Rb", "4e", 0.2714, 0.0651, 0.7513], ["Pb", "2a", 0, 0, 0], ["Ge", "2d", 0.5, 0, 0.5], ["Br", "4e", 0.1748, 0.0171, 0.2598], ["Br", "4e", 0.2543, 0.6957, 0.0429], ["Br", "4e", 0.3516, 0.2139, 0.0439]]}}, "notes_on_the_results": {"notes": ["Through its 6 Br, Pb shares corners with 6 Ge. Through its 6 Br, Ge shares corners with 6 Pb. That count leaves out Rb.", "No moments survive from a start with parallel spins.", "The band gap is direct, at Γ."], "on_the_method": {"known_error": "On compounds with a large volume per atom in our tests, it missed measured formation enthalpies by 0.06 eV per atom and volumes by 1.7% on average. Its competing phases and elements may have used any of our builds. Put on one zero, their energies agreed within 0.13 meV per atom in nine of ten, but about one magnetic run in fifty ended in another state."}}, "run_times": {"relaxation_and_ground_state": ["The learned potential PET-MAD, first guess at the structure, which DFT may not use (20 atoms): 17 s on 4 vCPUs (AMD EPYC).", "r²SCAN+rVV10 single point, 2 runs (20 atoms): 10 s (18 k-points, spin-polarised) and 14 s (60 k-points) on 16 vCPUs (Intel Xeon).", "r²SCAN+rVV10 single point (20 atoms, 12 k-points): 20 s on 4 vCPUs (Intel Xeon).", "r²SCAN+rVV10 relaxation (20 atoms, 18 k-points, 6 steps): 12 s on 16 vCPUs (AMD EPYC).", "r²SCAN+rVV10 single point with band energies, 2 runs (20 atoms, 18 k-points): 14 s (bands at 46 k-points) and 15 s (bands at 11 k-points) on 16 vCPUs.", "r²SCAN+rVV10+SOC single point with band energies, 2 runs (20 atoms, 12 k-points): 23 s (bands at 12 k-points) and 32 s (with a search for the band edges over many further k-points) on 16 vCPUs (Intel Xeon).", "Together these used 34 vCPU-minutes."]}}